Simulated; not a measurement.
{"material": "amorphous Si₉₃Zr₇ oxynitride with 62% N", "nominal_atomic_percent": {"N": 37.46, "O": 22.96, "Si": 36.81, "Zr": 2.77}, "how_its_cells_were_made": "The learned potential PET-MAD-S 1.6 cooled 6 melts of about 100 atoms (starting temperature 3800 to 4200 K) at 84 to 92 K/ps, with its pressure corrected to DFT's, to 45% of their starting temperature, and then to 300 K in a few ps. VASP, in r²SCAN+rVV10 without spin, then relaxed each glass's atoms and volume at 0 K. Springs kept the hot anions from pairing. So fast a quench leaves more disorder than a real glass has, and the composition may really crystallise or unmix.", "cell": "Number 5 of 6. One cell's values scatter about the glass's.", "atoms_in_the_cell": {"N": 38, "O": 23, "Si": 37, "Zr": 3}, "structure": {"method": "A learned potential's quench, last relaxed in r²SCAN+rVV10 by our DFT code.", "cubic_cell_side_angstrom": 10.643, "positions_angstrom": {"N": [[8.57, 4.36, 0.87], [7.06, 10.54, 8.9], [1.19, 0.73, 4.39], [4.78, 8.78, 9.76], [5.63, 0.41, 0.23], [10.64, 1.88, 6.72], [3.1, 7.4, 7.96], [5.45, 9.58, 4.34], [6.37, 4.19, 7.29], [8.16, 4.92, 8.81], [4.51, 1.23, 2.96], [0.44, 8.39, 3.6], [5.08, 7.36, 5.82], [3.06, 10.26, 8.17], [4.23, 5.14, 5.88], [2.5, 3.14, 5.9], [7.46, 6.13, 6.18], [9.1, 3.98, 5.97], [5.13, 1.7, 8.06], [1.93, 6.68, 5.07], [4.19, 6.78, 3.39], [7.77, 1.77, 7.03], [1.59, 6.17, 10.03], [3.77, 3.84, 3.39], [4.95, 9.3, 1.84], [7.5, 2.27, 9.65], [0.24, 3.05, 4.13], [3.74, 2.67, 0.57], [1.22, 6.01, 2.02], [5.48, 2.72, 5.35], [6.06, 4.52, 2.45], [7.08, 0.95, 2.58], [5.12, 9.6, 7.15], [3.03, 9.46, 3.84], [3.8, 5.42, 0.98], [10.17, 3.36, 9.8], [1.84, 1.94, 1.93], [1.45, 1.35, 9.57]], "O": [[5.81, 4.38, 10.2], [10.32, 5.76, 4.13], [3.63, 4.31, 8.97], [8.31, 4.3, 3.44], [2.84, 8.01, 0.97], [9.03, 10.08, 4.05], [7.55, 6.64, 1.79], [2.79, 10.48, 0.23], [9.77, 0.92, 8.82], [8.41, 7.59, 4.01], [7.3, 8.44, 10.57], [1.14, 8.91, 9.35], [1.18, 3.6, 8.1], [9.52, 6.93, 0.03], [8.41, 1.87, 4.53], [7.44, 8.77, 6.12], [9.03, 8.81, 1.79], [0.79, 6.68, 7.61], [9.84, 7.59, 6.11], [5.7, 6.32, 8.25], [3.8, 0.76, 5.74], [1.28, 9.12, 6.02], [9.86, 1.21, 2.36]], "Si": [[1.13, 2.2, 5.48], [0.24, 2.29, 8.63], [0.93, 6.66, 3.56], [8.52, 3.61, 9.99], [2.37, 1.59, 0.32], [4.04, 8.75, 8.19], [1.88, 10.36, 9.31], [6.43, 5.0, 8.85], [4.25, 0.41, 7.28], [8.58, 0.77, 3.28], [6.18, 2.53, 6.92], [6.3, 9.55, 10.0], [8.3, 7.5, 5.63], [7.62, 5.04, 2.04], [6.11, 1.31, 9.52], [9.09, 2.24, 6.08], [5.73, 5.95, 6.59], [4.43, 8.53, 3.29], [3.71, 6.61, 5.09], [0.59, 1.72, 3.08], [8.22, 1.05, 8.57], [2.4, 6.43, 0.87], [3.94, 3.59, 5.15], [8.37, 7.68, 0.84], [9.71, 4.29, 4.37], [3.46, 2.51, 2.33], [1.44, 9.63, 4.44], [5.85, 8.87, 5.84], [1.68, 7.39, 8.85], [4.14, 0.08, 4.31], [9.41, 8.68, 3.35], [0.82, 7.55, 6.19], [3.89, 9.14, 0.52], [4.52, 5.26, 2.54], [4.18, 4.19, 10.47], [5.66, 0.28, 1.92], [8.08, 4.8, 7.04]], "Zr": [[6.47, 2.78, 3.58], [10.51, 5.24, 0.28], [2.44, 4.82, 7.5]]}}, "density": {"method": "The volume that VASP's r²SCAN+rVV10 gave after the learned potential's quench.", "known_error": "It was 4% from the measured density (root mean square) in 45 oxide glasses and dense films.", "g_per_cm3": 3.05}, "thermal_conductivity": {"method": "Calculated by the harmonic theory of Allen and Feldman, in r²SCAN+rVV10 without spin, by our plane-wave PAW DFT code. That relaxed the cell's atoms again at its volume, to 0.003 eV/Å, and found its force constants by perturbation theory, at 500 eV and Γ. They were interpolated to 4×4×4 wavevectors, with the long-ranged forces of the Born charges. A mode's diffusivity sums its couplings to the others by the heat flux, and we gave that sum's delta function a Gaussian's standard deviation of 1.7 meV, which is four spacings of the lower half of the modes. The modes have Bose–Einstein statistics, and the structure is frozen at every temperature. Anharmonicity, the long free paths of sound waves, any electrons' heat and a film's interfaces are left out.", "known_error": "It usually reads low, and it failed its check on films. For about 55 bulk oxide glasses at room temperature, it gave a median 0.8 of the measured value, and 0.65 to 1.1 for eight in ten. About a quarter of those were measured as diffusivities, which we multiplied by our own heat capacities. For 19 oxide and nitride films the median was 0.8 too, but that range was 0.5 to 1.6, and it predicted the changes between one laboratory's films no better than assuming none. In–Zn and In–Ga–Zn oxides read 0.45 to 0.75, and no oxide of Hf or Zr could be checked. Other temperatures are nearly unchecked, and the cold values can be much lower still, as Si₃N₄'s was at 100 K.", "cautions": ["Some of these results are doubtful; see the notes after them."], "at_300_k_w_per_m_k": 1.13, "along_x_y_and_z_at_300_k_w_per_m_k": [1.17, 1.07, 1.16], "by_temperature_w_per_m_k": {"100 K": 0.432, "150 K": 0.682, "200 K": 0.875, "250 K": 1.02, "300 K": 1.13, "400 K": 1.29, "500 K": 1.38, "600 K": 1.44}, "notes_on_the_results": {"cautions": ["In this cell, halving or doubling the Gaussian changes the value at 100 K by 10%."]}}, "dielectric_response": {"method": "Perturbation theory in r²SCAN+rVV10 by our DFT code, on a shifted 2×2×2 mesh, with the ions' part from the harmonic modes at Γ. One soft mode can dominate that part in a cell.", "known_error": "These weren't themselves checked against measurements. In 356 oxide cells both constants were a median 2% above those of a method in VASP, whose static constant erred by about 25% against measured oxides. That one was 1.6 to 1.8 times too high for five of nine films with much La or Zr, and only 0.4 to 0.6 of the four highest measured constants, those of Nb₂O₅, SrTa₂O₆, LaLuO₃ and a bismuth borate.", "electronic_dielectric_constant": 3.61, "static_dielectric_constant": 8.12, "mean_born_charges_e": {"N": -2.36, "O": -1.96, "Si": 3.28, "Zr": 4.41}}, "run_times": ["r²SCAN+rVV10 relaxation, perturbation theory with a field and Allen–Feldman sums in our DFT code (101 atoms): 299 s on 16 vCPUs (AMD EPYC)."]}